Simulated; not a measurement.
{"material": "amorphous Si₁O₁.₄₅N₀.₃₆ on Ga₂AsP", "family": "amorphous insulators on silicon, germanium and other cubic channels", "design": {"channel": "Ga2AsP", "host": "Si", "guest": null, "share": 0.2, "nitrogen": 0.2}, "what": "one periodic stack of amorphous Si₁O₁.₄₅N₀.₃₆ and Ga₂AsP(001), with two interfaces", "formula": "Ga48As20N20O84P20Si51", "method": "A stack is periodic, with two abrupt interfaces on Ga₂AsP(001), and has no native oxide, interlayer, hydrogen or fixed charge. Both of the channel's faces end in Ga. The insulator has just enough extra anions to take the electrons of the faces' cut bonds. The channel is an unstrained, ordered cell of eight atoms, and not a random alloy. The insulator was melted and quenched between the faces by the learned potential PET-MAD, with every mass set to 25 u, under restraints that keep the channel whole, its back bonds free of anions, the anions apart and the film unpolarised. Then r²SCAN relaxed it for up to about eight steps at one k-point, with the channel's inner planes held, and lined up the two sides by the potentials at their atoms. The insulator's edges are medians over 6 cells of the glass alone, which PET-MAD quenched and r²SCAN relaxed. They are from PBE0 with 1/ε∞ of exact exchange, in one snapshot of PET-MAD's zero-point and 300 K vibrations. The channel's edges are HSE06's at r²SCAN's lattice, with the valence edge raised as spin–orbit coupling raises r²SCAN's. The code is our DFT code, but for the channel's lattice and spin–orbit shift and the glass's ε∞, which are VASP's.", "check_against_measurements": {"summary": "This method failed its check, against internal photoemission from one group on 12 channels and photoemission from seven groups on silicon. Between channels, a change in the insulator's conduction edge over the channel's valence edge was 0.68 eV off (root mean square), where 0.5 was allowed and predicting no change gives 0.70. A change of insulator was 0.69 eV off for electrons, against 0.64, and 0.87 for holes, against 0.92. Without silica, both were about twice as far off as predicting no change. Against internal photoemission, the conduction edges of insulators other than silica lay 0.5 eV too low on silicon, on average, and 0.5 eV too high on germanium. Barriers for holes were 0.7 eV too high on average, and Al₂O₃'s and HfO₂'s on silicon 0.9 to 2.3 eV too high. Nine of the alloy channels weren't compared, SiGe among them. The channel's gap, which the barrier for electrons subtracts, is unchecked, as are the density, the permittivity and the bonds.", "properties": {}}, "caveats": ["The potential feels no long-range field, and it sets where the ions near the interface end up, and so the interface's dipole. Melting eight pairs again in r²SCAN moved their mean barriers by up to 0.7 eV, and the standard errors leave that out.", "A stack has a gap if r²SCAN gives it over 0.3 eV at its one k-point. The others are averaged in, and the mean is unsound if they are the majority.", "By our own rule, a cell is partly crystallised if its cations' strongest Bragg peak is over half a perfect crystal's. Glassy ones have 0.15 to 0.4 of it, and some lie between.", "The hybrid's gaps of these glasses can miss those of real films by about 2 eV either way. Silica's is 9.9 eV against a measured 8.9 (Afanas'ev and Stesmans, 2000)."], "this_stack": {"electron_barrier_ev": 3.231, "hole_barrier_ev": 2.358, "r2scan_gap_at_one_k_point_ev": 0.379}, "mean_of_all_stacks": {"electron_barrier_ev": 3.496, "hole_barrier_ev": 2.09, "percent_with_a_gap": 60.0}, "partly_crystallised": false, "strongest_bragg_peak_of_the_cations": 0.235, "mean_atom_of_the_channel_faces": {"bonds_to_insulator_anions": 1.875, "bonds_to_insulator_cations": 0.25, "bonds_along_the_face": 0.0, "share_with_under_four_bonds": 0.125}, "largest_force_left_ev_angstrom": 0.096, "quench_ps": 13.8, "structure_from_learned_potential": {"lattice_angstrom": [[11.115, 0.0, 0.0], [0.0, 11.115, 0.0], [0.0, 0.0, 32.924]], "sites_fractional": [["Ga", 0.9996, 0.0299, 0.4234], ["Ga", 0.2275, 0.2071, 0.421], ["Ga", 0.0528, 0.5341, 0.4301], ["Ga", 0.2338, 0.7681, 0.4274], ["Ga", 0.5518, 0.0246, 0.4311], ["Ga", 0.7345, 0.2608, 0.4182], ["Ga", 0.508, 0.5232, 0.4243], ["Ga", 0.7558, 0.7426, 0.4263], ["P", 0.1339, 0.3753, 0.3859], ["As", 0.3884, 0.1122, 0.3847], ["P", 0.1155, 0.8872, 0.3821], ["As", 0.3675, 0.6397, 0.384], ["P", 0.6168, 0.3911, 0.3789], ["As", 0.8745, 0.1422, 0.3773], ["P", 0.637, 0.8783, 0.3851], ["As", 0.8826, 0.6135, 0.384], ["Ga", 0.0099, 0.2586, 0.3374], ["Ga", 0.245, 0.0002, 0.3392], ["Ga", 0.9998, 0.7503, 0.3403], ["Ga", 0.2532, 0.5019, 0.3398], ["Ga", 0.5007, 0.2536, 0.3395], ["Ga", 0.7506, 0.0015, 0.3385], ["Ga", 0.5059, 0.7553, 0.3409], ["Ga", 0.749, 0.5033, 0.3383], ["P", 0.125, 0.125, 0.2954], ["As", 0.375, 0.375, 0.2954], ["P", 0.125, 0.625, 0.2954], ["As", 0.375, 0.875, 0.2954], ["P", 0.625, 0.125, 0.2954], ["As", 0.875, 0.375, 0.2954], ["P", 0.625, 0.625, 0.2954], ["As", 0.875, 0.875, 0.2954], ["Ga", 0.0044, 0.0, 0.2532], ["Ga", 0.2456, 0.25, 0.2532], ["Ga", 0.0044, 0.5, 0.2532], ["Ga", 0.2456, 0.75, 0.2532], ["Ga", 0.5044, 0.0, 0.2532], ["Ga", 0.7456, 0.25, 0.2532], ["Ga", 0.5044, 0.5, 0.2532], ["Ga", 0.7456, 0.75, 0.2532], ["P", 0.125, 0.375, 0.211], ["As", 0.375, 0.125, 0.211], ["P", 0.125, 0.875, 0.211], ["As", 0.375, 0.625, 0.211], ["P", 0.625, 0.375, 0.211], ["As", 0.875, 0.125, 0.211], ["P", 0.625, 0.875, 0.211], ["As", 0.875, 0.625, 0.211], ["Ga", 0.0044, 0.25, 0.1688], ["Ga", 0.2456, 0.0, 0.1688], ["Ga", 0.0044, 0.75, 0.1688], ["Ga", 0.2456, 0.5, 0.1688], ["Ga", 0.5044, 0.25, 0.1688], ["Ga", 0.7456, 0.0, 0.1688], ["Ga", 0.5044, 0.75, 0.1688], ["Ga", 0.7456, 0.5, 0.1688], ["P", 0.125, 0.125, 0.1266], ["As", 0.375, 0.375, 0.1266], ["P", 0.125, 0.625, 0.1266], ["As", 0.375, 0.875, 0.1266], ["P", 0.625, 0.125, 0.1266], ["As", 0.875, 0.375, 0.1266], ["P", 0.625, 0.625, 0.1266], ["As", 0.875, 0.875, 0.1266], ["Ga", 0.0125, 0.9987, 0.0857], ["Ga", 0.2472, 0.2437, 0.0844], ["Ga", 0.0065, 0.498, 0.0842], ["Ga", 0.2539, 0.7427, 0.0849], ["Ga", 0.5104, 0.9974, 0.086], ["Ga", 0.7556, 0.2384, 0.0882], ["Ga", 0.5087, 0.5021, 0.0846], ["Ga", 0.7449, 0.7443, 0.0847], ["P", 0.1282, 0.3711, 0.0402], ["As", 0.3778, 0.1131, 0.0437], ["P", 0.1411, 0.8785, 0.0453], ["As", 0.3862, 0.629, 0.0394], ["P", 0.643, 0.3676, 0.05], ["As", 0.8779, 0.1154, 0.0431], ["P", 0.6261, 0.8713, 0.0439], ["As", 0.8697, 0.6133, 0.0407], ["Ga", 0.9679, 0.2736, 0.005], ["Ga", 0.2716, 0.9769, 0.9969], ["Ga", 0.0029, 0.7621, 0.013], ["Ga", 0.2818, 0.4743, 0.0033], ["Ga", 0.5047, 0.2578, 0.0138], ["Ga", 0.7605, 0.9727, 0.0016], ["Ga", 0.4851, 0.7872, 0.9965], ["Ga", 0.752, 0.4671, 0.9977], ["Si", 0.0228, 0.8714, 0.7707], ["Si", 0.8238, 0.6269, 0.5349], ["Si", 0.1272, 0.5589, 0.8433], ["O", 0.0918, 0.6874, 0.8632], ["O", 0.3087, 0.9798, 0.6832], ["Si", 0.4311, 0.5477, 0.7207], ["N", 0.1147, 0.6765, 0.4556], ["O", 0.2318, 0.9888, 0.6075], ["O", 0.8553, 0.6763, 0.8622], ["O", 0.494, 0.6115, 0.681], ["O", 0.3371, 0.1659, 0.5713], ["Si", 0.6232, 0.1411, 0.9339], ["Si", 0.8238, 0.2534, 0.5553], ["N", 0.4697, 0.4113, 0.7311], ["Si", 0.5542, 0.5056, 0.8686], ["Si", 0.9454, 0.6123, 0.6637], ["O", 0.0296, 0.6054, 0.7049], ["O", 0.8906, 0.052, 0.4662], ["O", 0.7445, 0.196, 0.8191], ["N", 0.177, 0.2714, 0.9096], ["Si", 0.0086, 0.7474, 0.4837], ["O", 0.4568, 0.0267, 0.8197], ["N", 0.9701, 0.8684, 0.8976], ["Si", 0.5616, 0.8116, 0.7501], ["O", 0.4709, 0.8752, 0.8813], ["Si", 0.519, 0.4105, 0.9493], ["O", 0.4425, 0.1558, 0.7187], ["O", 0.6122, 0.6509, 0.4524], ["N", 0.3681, 0.8794, 0.9664], ["N", 0.0457, 0.8942, 0.4987], ["N", 0.5501, 0.8081, 0.8036], ["O", 0.1981, 0.5391, 0.6584], ["O", 0.2679, 0.1247, 0.7806], ["Si", 0.5858, 0.1521, 0.4957], ["O", 0.4805, 0.7758, 0.5108], ["Si", 0.9342, 0.9838, 0.691], ["Si", 0.4392, 0.0258, 0.6962], ["Si", 0.745, 0.0862, 0.8522], ["N", 0.476, 0.4358, 0.9037], ["Si", 0.5338, 0.9188, 0.8386], ["O", 0.8036, 0.5071, 0.9177], ["O", 0.8151, 0.938, 0.5344], ["O", 0.7099, 0.1975, 0.6557], ["Si", 0.6097, 0.1251, 0.6288], ["O", 0.8209, 0.3633, 0.4481], ["Si", 0.3702, 0.5223, 0.5902], ["Si", 0.8937, 0.4042, 0.4865], ["Si", 0.176, 0.4289, 0.9154], ["O", 0.4846, 0.2415, 0.7885], ["Si", 0.4684, 0.4187, 0.5101], ["N", 0.9247, 0.8769, 0.7327], ["O", 0.8938, 0.8839, 0.9828], ["N", 0.0922, 0.2302, 0.8253], ["O", 0.6715, 0.9638, 0.8486], ["O", 0.8573, 0.0993, 0.7097], ["O", 0.8078, 0.5938, 0.5826], ["O", 0.8744, 0.3206, 0.7071], ["O", 0.3314, 0.1964, 0.8505], ["O", 0.5769, 0.2645, 0.9589], ["Si", 0.7837, 0.4809, 0.612], ["O", 0.548, 0.5401, 0.5187], ["Si", 0.5151, 0.2724, 0.7393], ["Si", 0.9698, 0.7645, 0.8566], ["N", 0.068, 0.9852, 0.6715], ["Si", 0.9774, 0.3385, 0.8285], ["O", 0.4099, 0.4472, 0.6325], ["Si", 0.4416, 0.2641, 0.566], ["Si", 0.1933, 0.2052, 0.8624], ["O", 0.8664, 0.3488, 0.9657], ["O", 0.326, 0.7223, 0.8029], ["O", 0.4852, 0.6177, 0.5978], ["O", 0.9323, 0.3528, 0.7823], ["Si", 0.3894, 0.1493, 0.8068], ["N", 0.8683, 0.8002, 0.4643], ["O", 0.5292, 0.0401, 0.6579], ["O", 0.3447, 0.8667, 0.453], ["Si", 0.8126, 0.8105, 0.7045], ["O", 0.4169, 0.3807, 0.9871], ["Si", 0.9002, 0.4006, 0.9161], ["O", 0.4899, 0.9191, 0.7286], ["O", 0.6693, 0.0252, 0.5974], ["O", 0.0298, 0.7191, 0.9604], ["O", 0.8909, 0.4869, 0.6457], ["O", 0.6299, 0.6254, 0.8848], ["Si", 0.2512, 0.0509, 0.5644], ["Si", 0.1288, 0.1416, 0.9316], ["O", 0.7072, 0.7104, 0.5244], ["N", 0.518, 0.0122, 0.4901], ["N", 0.6839, 0.1809, 0.8894], ["O", 0.1462, 0.0901, 0.4569], ["O", 0.9852, 0.1028, 0.9328], ["N", 0.279, 0.5927, 0.7305], ["Si", 0.9231, 0.8005, 0.9417], ["N", 0.3854, 0.4095, 0.5556], ["Si", 0.1531, 0.0039, 0.5009], ["Si", 0.2264, 0.6743, 0.7704], ["O", 0.1393, 0.7865, 0.762], ["O", 0.8304, 0.6833, 0.6818], ["Si", 0.4796, 0.9078, 0.9301], ["O", 0.8164, 0.9125, 0.6693], ["Si", 0.5828, 0.6735, 0.5019], ["O", 0.693, 0.7953, 0.7326], ["O", 0.22, 0.7871, 0.6472], ["O", 0.8705, 0.1358, 0.5799], ["Si", 0.1228, 0.1357, 0.7815], ["Si", 0.1756, 0.659, 0.6292], ["O", 0.0584, 0.1948, 0.7436], ["Si", 0.7717, 0.2138, 0.7006], ["O", 0.7808, 0.3553, 0.5863], ["O", 0.6562, 0.4143, 0.8486], ["N", 0.6345, 0.1656, 0.4483], ["O", 0.1269, 0.0924, 0.5404], ["O", 0.6154, 0.5017, 0.9706], ["O", 0.7195, 0.0786, 0.9632], ["O", 0.2206, 0.4893, 0.8732], ["O", 0.5068, 0.0537, 0.9308], ["O", 0.4257, 0.4357, 0.4637], ["O", 0.66, 0.2411, 0.7316], ["Si", 0.8921, 0.9294, 0.4913], ["Si", 0.99, 0.3224, 0.7367], ["O", 0.2492, 0.6067, 0.5897], ["O", 0.7978, 0.73, 0.9347], ["Si", 0.7663, 0.6367, 0.8984], ["O", 0.4815, 0.5651, 0.8304], ["O", 0.9596, 0.8227, 0.8129], ["O", 0.0715, 0.0017, 0.7878], ["O", 0.9573, 0.6813, 0.5258], ["O", 0.4978, 0.6639, 0.7531], ["O", 0.9098, 0.2975, 0.5205], ["O", 0.5361, 0.2267, 0.6027], ["O", 0.7111, 0.1573, 0.5324], ["O", 0.0133, 0.4717, 0.8432], ["O", 0.2387, 0.4948, 0.9521], ["O", 0.1058, 0.4037, 0.7235], ["O", 0.8878, 0.0574, 0.8585], ["O", 0.0255, 0.45, 0.4764], ["O", 0.1587, 0.5707, 0.7966], ["O", 0.5818, 0.8236, 0.9517], ["Si", 0.1561, 0.5296, 0.7049], ["Si", 0.5229, 0.5422, 0.6387], ["Si", 0.4644, 0.6814, 0.8031], ["N", 0.8788, 0.3198, 0.8715], ["Si", 0.1963, 0.9367, 0.6528], ["Si", 0.4101, 0.9016, 0.4957], ["O", 0.8107, 0.5037, 0.5096], ["O", 0.1377, 0.0651, 0.8848], ["O", 0.6583, 0.4916, 0.637], ["O", 0.0286, 0.6698, 0.6278], ["Si", 0.7675, 0.0441, 0.5624], ["N", 0.2901, 0.958, 0.5236], ["Si", 0.9847, 0.0177, 0.891], ["N", 0.5136, 0.2691, 0.5193], ["O", 0.1892, 0.1029, 0.9726], ["O", 0.0329, 0.4493, 0.9242], ["Si", 0.7304, 0.2948, 0.8565]]}, "structure_after_r2scan": {"lattice_angstrom": [[11.115, 0.0, 0.0], [0.0, 11.115, 0.0], [0.0, 0.0, 32.924]], "sites_fractional": [["Ga", 0.9957, 0.0254, 0.42], ["Ga", 0.2254, 0.2063, 0.4197], ["Ga", 0.0509, 0.5271, 0.4283], ["Ga", 0.2291, 0.7652, 0.4241], ["Ga", 0.5468, 0.0203, 0.4271], ["Ga", 0.7343, 0.2557, 0.4161], ["Ga", 0.502, 0.517, 0.4209], ["Ga", 0.7492, 0.7366, 0.4231], ["P", 0.1325, 0.3728, 0.3838], ["As", 0.3847, 0.1117, 0.3828], ["P", 0.1121, 0.885, 0.3795], ["As", 0.3638, 0.6371, 0.3818], ["P", 0.6163, 0.3884, 0.3775], ["As", 0.8712, 0.1383, 0.3745], ["P", 0.6335, 0.875, 0.3826], ["As", 0.8805, 0.6085, 0.3826], ["Ga", 0.0087, 0.2569, 0.3369], ["Ga", 0.2428, 0.9991, 0.3385], ["Ga", 0.9975, 0.7469, 0.3397], ["Ga", 0.251, 0.5003, 0.3388], ["Ga", 0.5, 0.2518, 0.339], ["Ga", 0.7474, 0.9984, 0.3374], ["Ga", 0.5043, 0.753, 0.34], ["Ga", 0.747, 0.5016, 0.3375], ["P", 0.125, 0.125, 0.2954], ["As", 0.375, 0.375, 0.2954], ["P", 0.125, 0.625, 0.2954], ["As", 0.375, 0.875, 0.2954], ["P", 0.625, 0.125, 0.2954], ["As", 0.875, 0.375, 0.2954], ["P", 0.625, 0.625, 0.2954], ["As", 0.875, 0.875, 0.2954], ["Ga", 0.0044, 0.0, 0.2532], ["Ga", 0.2456, 0.25, 0.2532], ["Ga", 0.0044, 0.5, 0.2532], ["Ga", 0.2456, 0.75, 0.2532], ["Ga", 0.5044, 0.0, 0.2532], ["Ga", 0.7456, 0.25, 0.2532], ["Ga", 0.5044, 0.5, 0.2532], ["Ga", 0.7456, 0.75, 0.2532], ["P", 0.125, 0.375, 0.211], ["As", 0.375, 0.125, 0.211], ["P", 0.125, 0.875, 0.211], ["As", 0.375, 0.625, 0.211], ["P", 0.625, 0.375, 0.211], ["As", 0.875, 0.125, 0.211], ["P", 0.625, 0.875, 0.211], ["As", 0.875, 0.625, 0.211], ["Ga", 0.0044, 0.25, 0.1688], ["Ga", 0.2456, 0.0, 0.1688], ["Ga", 0.0044, 0.75, 0.1688], ["Ga", 0.2456, 0.5, 0.1688], ["Ga", 0.5044, 0.25, 0.1688], ["Ga", 0.7456, 0.0, 0.1688], ["Ga", 0.5044, 0.75, 0.1688], ["Ga", 0.7456, 0.5, 0.1688], ["P", 0.125, 0.125, 0.1266], ["As", 0.375, 0.375, 0.1266], ["P", 0.125, 0.625, 0.1266], ["As", 0.375, 0.875, 0.1266], ["P", 0.625, 0.125, 0.1266], ["As", 0.875, 0.375, 0.1266], ["P", 0.625, 0.625, 0.1266], ["As", 0.875, 0.875, 0.1266], ["Ga", 0.0099, 0.0002, 0.0847], ["Ga", 0.2449, 0.2445, 0.0835], ["Ga", 0.0024, 0.5009, 0.0835], ["Ga", 0.2517, 0.7443, 0.0838], ["Ga", 0.508, 0.9986, 0.0848], ["Ga", 0.7524, 0.2413, 0.0874], ["Ga", 0.5064, 0.5038, 0.0837], ["Ga", 0.7424, 0.7457, 0.0833], ["P", 0.123, 0.3727, 0.039], ["As", 0.3714, 0.111, 0.0412], ["P", 0.1351, 0.8773, 0.0431], ["As", 0.3826, 0.629, 0.0369], ["P", 0.6368, 0.3673, 0.0478], ["As", 0.8726, 0.1168, 0.0414], ["P", 0.6205, 0.8712, 0.041], ["As", 0.8635, 0.6118, 0.0383], ["Ga", 0.9597, 0.2778, 0.0035], ["Ga", 0.2623, 0.9746, 0.9934], ["Ga", 0.9964, 0.7608, 0.0097], ["Ga", 0.274, 0.4747, 0.0001], ["Ga", 0.4971, 0.2574, 0.0114], ["Ga", 0.7549, 0.9766, 0.999], ["Ga", 0.4776, 0.7868, 0.9923], ["Ga", 0.7421, 0.4654, 0.9943], ["Si", 0.0032, 0.8638, 0.7667], ["Si", 0.8143, 0.6173, 0.529], ["Si", 0.1091, 0.5549, 0.8404], ["O", 0.073, 0.6842, 0.8592], ["O", 0.2899, 0.9694, 0.6774], ["Si", 0.4105, 0.54, 0.7165], ["N", 0.1071, 0.6746, 0.4504], ["O", 0.2167, 0.9797, 0.6024], ["O", 0.8358, 0.6749, 0.8589], ["O", 0.4681, 0.6038, 0.6757], ["O", 0.3247, 0.1603, 0.5662], ["Si", 0.6095, 0.1365, 0.9306], ["Si", 0.8125, 0.2475, 0.5516], ["N", 0.451, 0.402, 0.7235], ["Si", 0.54, 0.5034, 0.8661], ["Si", 0.925, 0.6033, 0.6592], ["O", 0.0099, 0.5986, 0.6999], ["O", 0.8837, 0.0492, 0.4615], ["O", 0.7292, 0.197, 0.8156], ["N", 0.1618, 0.2673, 0.905], ["Si", 0.0011, 0.7439, 0.4793], ["O", 0.4309, 0.016, 0.8123], ["N", 0.9522, 0.8664, 0.8939], ["Si", 0.5426, 0.8034, 0.7452], ["O", 0.4552, 0.8736, 0.8763], ["Si", 0.5078, 0.4061, 0.9462], ["O", 0.4225, 0.1468, 0.7123], ["O", 0.6027, 0.6461, 0.4471], ["N", 0.3559, 0.8754, 0.9622], ["N", 0.0387, 0.891, 0.4931], ["N", 0.5318, 0.8026, 0.7983], ["O", 0.1793, 0.5303, 0.6544], ["O", 0.2461, 0.122, 0.7745], ["Si", 0.5777, 0.1474, 0.4918], ["O", 0.4722, 0.7698, 0.5048], ["Si", 0.9166, 0.9743, 0.686], ["Si", 0.4199, 0.0162, 0.6906], ["Si", 0.7267, 0.0848, 0.8479], ["N", 0.4619, 0.4314, 0.9007], ["Si", 0.5142, 0.9155, 0.8331], ["O", 0.7921, 0.5054, 0.9147], ["O", 0.8051, 0.9346, 0.5296], ["O", 0.6935, 0.1898, 0.6509], ["Si", 0.5932, 0.1178, 0.6243], ["O", 0.8405, 0.3506, 0.4413], ["Si", 0.3477, 0.5124, 0.5851], ["Si", 0.8949, 0.3964, 0.4829], ["Si", 0.1639, 0.4249, 0.9122], ["O", 0.4629, 0.2327, 0.7825], ["Si", 0.4546, 0.4114, 0.505], ["N", 0.907, 0.8676, 0.7276], ["O", 0.8857, 0.8844, 0.9797], ["N", 0.0726, 0.2251, 0.8212], ["O", 0.6512, 0.9654, 0.8404], ["O", 0.8393, 0.0906, 0.7038], ["O", 0.7931, 0.5818, 0.5759], ["O", 0.8523, 0.3138, 0.7038], ["O", 0.3114, 0.1893, 0.845], ["O", 0.5657, 0.2602, 0.9557], ["Si", 0.7638, 0.4739, 0.6072], ["O", 0.5361, 0.5329, 0.5122], ["Si", 0.4939, 0.2631, 0.7337], ["Si", 0.9509, 0.762, 0.8533], ["N", 0.0467, 0.9756, 0.6638], ["Si", 0.9585, 0.3345, 0.8257], ["O", 0.3904, 0.4352, 0.6263], ["Si", 0.4286, 0.2589, 0.5613], ["Si", 0.1744, 0.2001, 0.8582], ["O", 0.8563, 0.3472, 0.9633], ["O", 0.3088, 0.715, 0.7983], ["O", 0.4601, 0.6098, 0.5925], ["O", 0.9129, 0.3509, 0.7793], ["Si", 0.3671, 0.1419, 0.8012], ["N", 0.8637, 0.8001, 0.4585], ["O", 0.5082, 0.0318, 0.6513], ["O", 0.3405, 0.8658, 0.4477], ["Si", 0.7942, 0.8014, 0.6999], ["O", 0.4076, 0.3782, 0.9844], ["Si", 0.8876, 0.398, 0.9135], ["O", 0.4722, 0.9085, 0.7219], ["O", 0.6545, 0.0197, 0.5921], ["O", 0.0205, 0.7189, 0.9567], ["O", 0.8702, 0.4779, 0.6408], ["O", 0.6154, 0.6229, 0.8821], ["Si", 0.2399, 0.0446, 0.5604], ["Si", 0.1133, 0.1384, 0.9278], ["O", 0.6998, 0.7027, 0.5175], ["N", 0.5116, 0.007, 0.4852], ["N", 0.664, 0.1768, 0.885], ["O", 0.1415, 0.0855, 0.4523], ["O", 0.9688, 0.1014, 0.929], ["N", 0.2585, 0.585, 0.7265], ["Si", 0.9114, 0.7993, 0.9392], ["N", 0.3694, 0.403, 0.5492], ["Si", 0.1461, 0.9997, 0.4968], ["Si", 0.2068, 0.6671, 0.7669], ["O", 0.1197, 0.7787, 0.7575], ["O", 0.8096, 0.6749, 0.6761], ["Si", 0.4655, 0.9041, 0.9255], ["O", 0.7991, 0.9024, 0.6642], ["Si", 0.573, 0.6667, 0.4969], ["O", 0.6726, 0.7851, 0.7268], ["O", 0.2003, 0.7777, 0.6403], ["O", 0.8602, 0.1295, 0.5757], ["Si", 0.101, 0.1302, 0.7775], ["Si", 0.1549, 0.6479, 0.6246], ["O", 0.0338, 0.1887, 0.7399], ["Si", 0.7527, 0.2047, 0.6965], ["O", 0.7611, 0.349, 0.5809], ["O", 0.641, 0.4128, 0.8451], ["N", 0.6284, 0.1623, 0.4442], ["O", 0.1172, 0.0875, 0.5355], ["O", 0.6063, 0.4975, 0.9663], ["O", 0.7088, 0.0715, 0.958], ["O", 0.2048, 0.4861, 0.8695], ["O", 0.4933, 0.0497, 0.9263], ["O", 0.4138, 0.4266, 0.4578], ["O", 0.6384, 0.2293, 0.7262], ["Si", 0.8847, 0.9273, 0.4872], ["Si", 0.9674, 0.3173, 0.7338], ["O", 0.2242, 0.5925, 0.5844], ["O", 0.7863, 0.7276, 0.9324], ["Si", 0.7515, 0.6351, 0.8964], ["O", 0.4671, 0.5615, 0.8273], ["O", 0.9404, 0.8168, 0.8089], ["O", 0.0525, 0.9949, 0.7824], ["O", 0.9468, 0.6741, 0.52], ["O", 0.4787, 0.6553, 0.7486], ["O", 0.9014, 0.2921, 0.5176], ["O", 0.5244, 0.2203, 0.597], ["O", 0.7026, 0.1523, 0.5278], ["O", 0.996, 0.4672, 0.8401], ["O", 0.2284, 0.489, 0.9488], ["O", 0.0829, 0.3964, 0.7188], ["O", 0.8693, 0.0535, 0.8547], ["O", 0.0281, 0.4436, 0.4749], ["O", 0.1391, 0.5649, 0.7933], ["O", 0.5686, 0.8187, 0.9458], ["Si", 0.1358, 0.5219, 0.701], ["Si", 0.4992, 0.5345, 0.6338], ["Si", 0.4473, 0.6751, 0.7991], ["N", 0.8621, 0.3172, 0.869], ["Si", 0.1771, 0.9269, 0.6475], ["Si", 0.4029, 0.8978, 0.4915], ["O", 0.8036, 0.4984, 0.5007], ["O", 0.1192, 0.0615, 0.8806], ["O", 0.6361, 0.4881, 0.6301], ["O", 0.008, 0.6577, 0.6226], ["Si", 0.7569, 0.0382, 0.5588], ["N", 0.2823, 0.9547, 0.5186], ["Si", 0.9658, 0.0156, 0.8878], ["N", 0.5013, 0.2632, 0.5141], ["O", 0.1767, 0.0968, 0.9677], ["O", 0.0209, 0.4455, 0.9211], ["Si", 0.7138, 0.2929, 0.8541]]}, "definitions": "The barrier for holes is the channel's valence edge less the insulator's, and that for electrons is the insulator's conduction edge less the channel's. By our own rule, the glass's valence edge passes over one filled level for every 20 anions, which in oxides usually puts it 0.2 to 0.7 eV under the highest, and with nitrogen can put it further. Its conduction edge passes over up to as many empty levels that are spread over fewer than ten atoms.", "run_times": ["r²SCAN and HSE06 on the channel's crystal in our DFT code (8 atoms): 49 s on 16 vCPUs (AMD EPYC).", "melt, quench and vibrations of the glass with PET-MAD, 6 runs (121 atoms): 1,526 to 1,768 s each on 4 vCPUs (Intel Xeon).", "r²SCAN relaxation of the glass in our DFT code, 6 runs (121 atoms): 119 to 493 s each on 16 vCPUs (AMD EPYC, Intel Xeon).", "levels of the glass in our DFT code, once with HSE06 and twice with dielectric-dependent PBE0, 6 runs (121 atoms): 172 to 542 s each on 16 vCPUs (AMD EPYC, Intel Xeon).", "melt and quench of the insulator on the channel with PET-MAD, 10 runs (243 atoms): 580 to 2,137 s each on 16 vCPUs (AMD EPYC, Intel Xeon).", "r²SCAN relaxation of the stack in our DFT code, 10 runs (243 atoms): 220 to 588 s each on 16 vCPUs (AMD EPYC, Intel Xeon)."]}